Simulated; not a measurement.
{"film": "amorphous InGaZnO₄", "defect": "one added H", "method": "Plane-wave PAW DFT in VASP 6.6.1, with the potentials In_d, Ga_d_GW, Zn, O and H, at 450 eV, in a periodic amorphous cell of about 72 metal atoms, made self-consistent at the one k-point (¼, ¼, ¼). Each run begins with a rough one in PBEsol, which in a charged cell gives a BRMIX warning, as it starts from neutral atoms. Every run is a single point at a structure that r²SCAN relaxed in our DFT code, in a cell that a learned potential had quenched. A defect's structure is a minimum from a search about one site. It needn't be the lowest there, nor its charge the stable one. The cell has one defect for about 100 O, and a uniform background cancels any charge. Its O are matched to the perfect film's by the least movement, which also names any vacant site, and a distance from the defect is from the nearest of that site and its H. r²SCAN and LAK are meta-GGAs, and HSE06 is a screened hybrid. A shift is a core electron's binding energy, as XPS sees it, less its element's mean in the perfect cell. An initial-state shift has no hole, and is that of the depth of r²SCAN's 1s level, for the metals too. A shift with the hole comes from the cost in total energy of taking an electron from one atom's O 1s, In 3d, Ga 2p or Zn 2p shell and out of the cell, while the valence electrons relax, without spin, and the atoms and the other core electrons are held. That cost less the 1s level's depth is set against its mean over eight O, or two atoms of that metal, drawn at random from the perfect cell, and the difference is added to the initial-state shift. A defect's cell is aligned with the perfect one on the levels of the half of the atoms that lie furthest from the defect. The atoms described are any hydroxyl's O, the nearest metal to any H on metal and, where electrons are trapped, the nearby metal or pair of metals whose spheres gain most s electrons in r²SCAN. Beside an H, those must also match the metals that hold the electrons in our DFT code. If that leaves no O or no metal, the most changed one is added, which is that within 4 Å whose 1s level the defect moves most, up or down. In, Ga and Zn count as bonded to O within 2.65, 2.35 and 2.5 Å, and to H within 2.45, 2.2 and 2.25, and H to O within 1.3.", "film's_making": "The film is modelled by 8 cubic, periodic and stoichiometric cells of 168 atoms, with no surface and no hydrogen of their own. A learned potential cooled each from a melt, at 10 K/ps from 1,900 to 700 K, at no pressure. r²SCAN relaxed the cells to zero pressure, though a cube keeps a shear stress of about 1 GPa, and aged them: it put a vacancy (neutral, and +2) or a proton at each O, or a hydride beside each metal atom, relaxed, undid that and relaxed again, and kept any form that was over 0.04 eV lower with no O–O or metal–metal bond. A wider search can still find lower ones. A sputtered or ALD film isn't made so, and its structure may differ.", "known_errors": "An initial-state shift can have the wrong sign beside a defect: in our first 450 or so defects, r²SCAN's hole added 0.4 to 1.0 eV at a hydroxyl, and took 0.3 to 1.0 eV from a metal with trapped electrons, 0.2 ± 0.1 from a hydride's metal and 0.1 ± 0.2 from an O beside a vacancy. Beside a charged defect that was alone, with no free carriers, the shifts would be roughly 0.2 eV higher for each positive charge and lower for each negative one, which can be 100% of them, and that isn't added. The few drawn atoms leave the zero of the shifts with a hole unsure by about 0.04 eV, or 8% of a shift of 0.5 eV. In five defects' cells, a cutoff of 600 eV or four k-points moved r²SCAN's shifts by at most 0.01 eV, or 2% of their mean size. Between gases, such shifts were within about 5% of those of PySCF with all electrons, though each metal had only two or three gases. No larger cell was tried, and no second code has repeated a film.", "lab_check": "Against hydroxyls' measured O 1s shifts in eight crystalline hydroxides and oxyhydroxides, r²SCAN's were 14% (0.16 eV) off on average, mostly too small, which passes our bar of 25%. LAK's and HSE06's were 12% off. In amorphous InGaZnO₄, ZnGa₂O₄ and ZnAl₂O₄, seven separations of O 1s from a metal's line, less the same in that metal's own oxide, were 92% (0.23 eV) off in r²SCAN, which misses that bar, though the sources themselves scatter by 0.1 to 0.3 eV. The shifts of metal–metal bonds in GaSe and InSe had the right sign and were 33% too small, but are too few for a test. No shift at a vacancy or a hydride was checked.", "series": "XPS shifts: added H atoms in amorphous InGaZnO₄", "cell": {"name": "cell 7, site 117", "atoms_with_no_defect": "In24 Ga24 Zn24 O96", "side_Å": 12.85, "film's_density_g/cm³": 5.84}, "charge": "+1", "hydrogen_is": "a hydroxyl", "atoms_within_4_Å_of_the_defect_or_described_below,_by_their_numbers_in_this_cell,_xyz_in_Å": "H 168: 0.00 0.00 0.00; O 156: 0.84 -0.53 0.16; O 134: -1.40 0.72 -0.08; Zn 68: 0.36 -0.97 2.04; Zn 63: -0.44 1.97 -1.17; Zn 64: -2.18 -0.75 -1.15; Zn 60: 0.86 -2.23 -0.97; In 7: 2.75 0.26 -0.44; O 77: 1.61 2.11 -1.17; O 155: -0.18 -2.72 1.23; O 110: 1.70 -0.91 -2.30; O 117: -1.46 -0.42 2.65; O 124: -1.01 -1.69 -2.40; In 2: -2.26 1.33 1.74; Ga 36: 0.17 -0.54 -3.26; O 82: 1.65 0.08 2.96; O 80: -0.29 1.31 -3.12; O 89: -3.13 -1.90 0.16; O 132: -0.70 3.28 1.72; O 149: 3.55 -1.00 1.09; Zn 69: -2.06 -3.02 1.32", "atoms": [{"line": "O 1s of atom 156", "is": "a hydroxyl's O", "neighbours_(and_how_many_O_each_metal_has)": "Zn at 1.99 Å (4 O), Zn at 2.04 Å (6 O), In at 2.15 Å (6 O); H at 1.007 Å", "from_the_defect_Å": 1.01, "in_the_perfect_film": "Zn at 1.94 Å (4 O), Zn at 2.08 Å (6 O), In at 2.10 Å (6 O), Zn at 2.13 Å (5 O)", "moved_from_there_Å": 0.36, "initial-state_shift_in_r²SCAN_eV": 0.39, "of_which_the_change_from_the_perfect_film_eV": 0.85, "shift_with_the_hole_eV": {"r²SCAN": 0.83, "LAK": 0.91, "HSE06": 0.83}}, {"line": "Zn 2p of atom 68", "is": "the most changed metal within 4 Å", "neighbours": "O at 1.90, 1.99, 1.99 and 2.00 Å; nearest metal Ga at 3.15 Å", "from_the_defect_Å": 2.29, "in_the_perfect_film": "O at 1.93, 1.94, 2.01 and 2.05 Å; nearest metal Zn at 3.09 Å", "moved_from_there_Å": 0.38, "initial-state_shift_in_r²SCAN_eV": 0.0, "of_which_the_change_from_the_perfect_film_eV": 0.21, "shift_with_the_hole_eV": {"r²SCAN": -0.03, "LAK": -0.04, "HSE06": -0.01}}], "other_atoms_within_4_Å": {"columns": "the atom (and its neighbours), its distance from the defect in Å, its initial-state shift in r²SCAN, and the change in that from the perfect film, in eV", "rows": ["O 134 (InZn2) 1.57 0.10 0.41", "Zn 63 (4 O, was 5 O) 2.34 0.38 0.12", "Zn 64 (4 O) 2.58 0.07 0.05", "Zn 60 (6 O) 2.58 0.06 0.18", "In 7 (6 O) 2.80 -0.11 0.11", "O 77 (In2GaZn) 2.90 0.47 0.15", "O 155 (GaZn3) 2.99 0.19 -0.08", "O 110 (InGaZn2) 3.00 -0.19 0.31", "O 117 (InGaZn) 3.06 0.17 -0.12", "O 124 (InGaZn2) 3.10 -0.02 0.07", "In 2 (6 O, was 5 O) 3.15 0.51 0.13", "Ga 36 (4 O) 3.31 0.03 0.16", "O 82 (GaZn2) 3.39 -0.42 0.03", "O 80 (InGaZn2) 3.40 0.70 0.10", "O 89 (In2Zn2) 3.66 0.48 0.04", "O 132 (In2GaZn) 3.76 -0.12 -0.03", "O 149 (InGaZn) 3.84 -0.47 0.02", "Zn 69 (4 O) 3.88 0.40 -0.04"]}, "initial-state_shifts_in_r²SCAN_of_the_cell's_95_O_other_than_a_hydroxyl's": {"mean_change_from_the_perfect_film_of_the_11_within_4_Å_eV": 0.08, "greatest_eV": {"here": 0.86, "at_the_same_sites_in_the_perfect_film": 0.81}, "number_over_+0.8_eV": {"here": 1, "at_the_same_sites_in_the_perfect_film": 1}}, "rough_addition_to_the_shifts_beside_the_defect_if_it_were_alone,_with_no_background_or_free_carriers,_as_a_point_charge_in_the_film's_calculated_static_permittivity_eV": 0.2, "mean_seconds_for_one_hole_on_16_vCPUs,_with_the_last_two_starting_from_r²SCAN's_orbitals": {"the start in PBEsol": 208, "r²SCAN": 348, "LAK": 344, "HSE06": 2368}, "run_times": ["r²SCAN ground state, with core levels and field gradients, in VASP, 2 runs (168 to 169 atoms): 541 to 820 s each on 16 vCPUs (AMD EPYC).", "single points with a core hole in r²SCAN, then LAK, then HSE06, in VASP, 2 runs (169 atoms): 2,709 to 3,829 s each on 16 vCPUs (AMD EPYC, Intel Xeon).", "LAK ground state, with core levels and field gradients, in VASP (169 atoms): 1,029 s on 16 vCPUs (AMD EPYC).", "HSE06 ground state, with core levels and field gradients, in VASP (169 atoms): 3,114 s on 16 vCPUs (AMD EPYC)."]}